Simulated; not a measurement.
{"formula": "CaPt2Sn", "space_group": "P6_3/mmc", "property": "Bader charges", "method": {"name": "r²SCAN, with Bader's analysis of the density", "program": "our DFT code", "known_error": "In our tests on over 100 crystals, our DFT code's and VASP's mean charges of an element differed by 0.01 e in the median, and by about 0.3 e at most, in perchlorates, where our DFT code's match a calculation with all the electrons."}, "notes": ["A Bader charge is not an oxidation state: in a salt it's usually smaller, and in an alloy it also counts how the atoms share the space.", "Our own script averages the atoms' charges, and gives any maximum of the density on a bond between two like atoms of a non-metal or metalloid to those atoms.", "Electrons between the atoms, as in an electride, count as an atom's unless the density has a maximum there.", "The values leave out spin–orbit coupling."], "values": {"mean_charges_e": {"Ca": 1.42, "Pt": -1.06, "Sn": 0.7}, "mean_basin_volumes_Å3": {"Ca": 12.5, "Pt": 24.4, "Sn": 20.0}}, "structure": {"cell": {"a": 4.53, "c": 9.154}, "sites": [["Ca", "2c", "1/3", "2/3", 0.25], ["Pt", "4f", "1/3", "2/3", 0.5845], ["Sn", "2a", 0, 0, 0]], "relaxed_in": "r²SCAN", "starting_structure": "a calculated one from the Alexandria database"}, "ground_state": {"method": "r²SCAN", "program": "our DFT code", "energy_above_hull_meV_per_atom": 89, "magnetic_order": "none"}, "run_times": {"this_property": ["Our DFT code, r²SCAN single point with Bader charges (8 atoms, 726 k-points): 28 s on 4 vCPUs (Intel Xeon)."]}}